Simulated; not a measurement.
{"formula": "C2H8ClN5O", "space_group": "P-1", "property": "band gap", "method": {"name": "HSE06, without phonons or spin–orbit coupling, but for the values that name the coupling", "program": "dft", "known_error": "In our tests on crystals of molecules or rare-gas atoms, HSE06's gap was 2 to 4.6 eV narrower than our G₀W₀'s and 3.8 narrower than one measured band gap, though 0.3 above one edge of absorption."}, "notes": ["HSE06's band edges were sought on its k-mesh, at points where the ground state's bands lie at or near their edges, and where its own levels pointed to a narrower gap. So a place that symmetry doesn't fix is usually taken from those bands, and is only rough.", "Coordinates of k are in the reciprocal axes of the conventional cell."], "values": {"band_gap_eV": 5.76, "gap_type": "indirect", "valence_top_at": "near k = (0.27, 0.05, −0.08)", "conduction_bottom_at": "zone-boundary point k = (0, 0.5, 0.5)", "least_direct_gap_eV": 5.85, "least_direct_gap_at": "near k = (0.3, 0.15, −0.01)", "band_gap_with_spin_orbit_eV": 5.76}, "structure": {"cell": {"a": 6.109, "b": 6.054, "c": 8.733, "alpha": 82.52, "beta": 78.98, "gamma": 82.27}, "sites": [["C", "2i", 0.1267, 0.2143, 0.2111], ["C", "2i", 0.4224, 0.2471, 0.0249], ["H", "2i", 0.0257, 0.1964, 0.3272], ["H", "2i", 0.0432, 0.269, 0.6407], ["H", "2i", 0.2205, 0.2691, 0.8451], ["H", "2i", 0.247, 0.4034, 0.5989], ["H", "2i", 0.2433, 0.7545, 0.982], ["H", "2i", 0.332, 0.7264, 0.167], ["H", "2i", 0.4575, 0.3286, 0.3579], ["H", "2i", 0.5177, 0.0529, 0.3451], ["O", "2i", 0.1937, 0.2712, 0.6641], ["N", "2i", 0.0519, 0.2356, 0.0799], ["N", "2i", 0.2374, 0.2561, 0.9637], ["N", "2i", 0.3554, 0.2201, 0.1831], ["N", "2i", 0.3685, 0.74, 0.047], ["N", "2i", 0.5092, 0.208, 0.2834], ["Cl", "2i", 0.2751, 0.7056, 0.419]], "relaxed_in": "r²SCAN+rVV10", "starting_structure": "a measured one from the Crystallography Open Database"}, "ground_state": {"method": "r²SCAN+rVV10", "program": "dft", "energy_above_hull_meV_per_atom": 189, "band_gap_eV": 4.7, "magnetic_order": "none"}, "notes_on_the_results": {"notes": ["Spin–orbit coupling doesn't change the gap in r²SCAN on this structure, and so is taken not to change HSE06's.", "The remaining notes are on the crystal's structure and ground state.", "Its volume ends 5% smaller than in the measured structure from which it began. The calculation leaves out thermal and zero-point expansion."]}, "run_times": {"this_property": ["HSE06 single point with band energies (34 atoms, 18 k-points, bands at 9 k-points): 18 s on 16 vCPUs (AMD EPYC).", "r²SCAN single point, 2 runs (34 atoms): 6 s (32 k-points) and 12 s (144 k-points) on 16 vCPUs (AMD EPYC).", "r²SCAN single point with band energies, 3 runs (34 atoms, 32 k-points): from 9 s (bands at 52 k-points) to 15 s (bands at 131 k-points) on 16 vCPUs, summing to 34 s.", "r²SCAN+SOC single point with band energies (34 atoms, 32 k-points, with a search for the band edges over many further k-points): 14 s on 16 vCPUs (AMD EPYC).", "Together these used 22 vCPU-minutes.", "Of these, the runs added for a study of the band edges with spin–orbit coupling (methods run: r²SCAN, r²SCAN+SOC) used 18 vCPU-minutes.", "A calculation may also rest on runs that weren't added for it."]}}